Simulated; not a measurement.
{"formula": "Mg3Sc4Se8", "space_group": "C2/m", "property": "magnetic ground state among collinear orders", "method": {"name": "r²SCAN", "program": "dft", "known_error": "On metals with no moment on V to Ni or in an f shell in our tests, it told rightly whether a magnet has a net moment or is an antiferromagnet in 4 of 7, gave moments to 7 of 18 that have no magnetic order, and made weak magnets' moments several times too large. Its competing phases and elements may have used any of our builds. Put on one zero, their energies agreed within 0.13 meV per atom in nine of ten, but about one magnetic run in fifty ended in another state."}, "notes": ["The moments are spins alone, and a site's is that within a sphere whose radius is about 0.4 of its atom's shortest bond.", "A label such as Sc1 counts that element's sites, in the structure's order."], "caution": "Some of these results are doubtful; see the notes after them.", "structure": {"cell": {"a": 10.889, "b": 10.881, "c": 7.698, "beta": 134.66}, "sites": [["Mg", "2a", 0, 0, 0], ["Mg", "4e", 0.25, 0.25, 0], ["Sc", "2b", 0, 0.5, 0], ["Sc", "2d", 0, 0.5, 0.5], ["Sc", "4f", 0.25, 0.25, 0.5], ["Se", "4g", 0, 0.2482, 0], ["Se", "4h", 0, 0.2496, 0.5], ["Se", "4i", 0.2487, 0, 0.4989], ["Se", "4i", 0.252, 0, 0.0048]], "relaxed_in": "r²SCAN", "starting_structure": "a calculated one from the Alexandria database"}, "values": {"magnetic_order": "antiferromagnetic", "kind_of_order_is_decided_in_this_method": false, "net_moment_μB_per_formula_unit": 0.0, "site_moments_μB": {"Sc1": [0.14, -0.14]}, "list_of_orders": [{"order": "parallel spins", "energy_meV_per_magnetic_atom": -13.5}, {"order": "the ground state's order (spins opposed in 1/3 of the Sc1–Sc1 pairs at 7.70 Å)", "energy_meV_per_magnetic_atom": -12.2}, {"order": "spins opposed in 2/3 of the Sc1–Sc1 pairs at 7.70 Å", "energy_meV_per_magnetic_atom": -9.0}, {"order": "no moments", "energy_meV_per_magnetic_atom": 0}]}, "ground_state": {"method": "r²SCAN", "program": "dft", "energy_above_hull_meV_per_atom": 50}, "notes_on_the_results": {"notes": ["By their coarse meshes of k-points, the list's energies can be several meV off.", "The magnetic order is undecided, since the lowest states are too close to rank with confidence. One of them has a net moment of 0.5 μB per formula unit, and the values are for another. Spins are opposed in 1/3 of the Sc1–Sc1 pairs at 7.70 Å and in all at 7.72 Å. The spins form alternating (001) layers, 5.5 Å apart. Only some starts reach its moments, and DFT often gives such a metal moments that the real one lacks, so this one's may not be real.", "This is the lowest state found from ten collinear starts. The list's distances and energies, per magnetic atom, are from rougher runs with fewer k-points, on the structure relaxed from parallel spins. With the full k-points, and relaxed only where that promised a gain, this state lies 2.5 meV per magnetic atom below the state without moments. Relaxing this order promised next to no gain, so its structure is the one to which the parallel start relaxed. The atoms that count as magnetic here are 1/4 of the Sc."]}}